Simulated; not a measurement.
{"formula": "Y3HfRu4", "space_group": "P4/mmm", "property": "plasma frequency and Fermi velocity", "method": {"name": "r²SCAN", "program": "The DFT code and BoltzTraP2 26.3.1", "known_error": "In our tests on 28 metals, its plasma frequencies missed the measured ones by 13% in the median and were mostly too high, most of all in the magnets Fe and FeSn, at 1.7 and 2.6 times the measured."}, "notes": ["BoltzTraP2 interpolated the bands from 900 irreducible k-points. The sums over the Fermi surface are at 300 K, without spin–orbit coupling. The plasma frequency is Drude's, unscreened. All electrons are taken to have one mean free path λ, which isn't calculated. Correlations that make electrons heavier are left out."], "structure": {"cell": {"a": 3.332, "c": 13.523}, "sites": [["Y", "1a", 0, 0, 0], ["Y", "2g", 0, 0, 0.2534], ["Hf", "1b", 0, 0, 0.5], ["Ru", "2h", 0.5, 0.5, 0.1281], ["Ru", "2h", 0.5, 0.5, 0.3875]], "relaxed_in": "r²SCAN", "starting_structure": "a calculated one from the Alexandria database"}, "values": {"plasma_frequency_eV": 5.81, "rms_fermi_velocity_1e5_m_per_s": 6.91, "resistivity_times_mean_free_path_1e-16_ohm_m2": 10.4, "lowest_plasma_frequency_eV": 5.08, "highest_plasma_frequency_eV": 6.15, "resistivity_times_mean_free_path_along_best_axis_1e-16_ohm_m2": 9.4, "resistivity_times_mean_free_path_along_worst_axis_1e-16_ohm_m2": 13.3}, "ground_state": {"method": "r²SCAN", "program": "dft", "energy_above_hull_meV_per_atom": 29, "magnetic_order": "none"}, "notes_on_the_results": {"notes": ["The plasma frequency is 6.15 eV in the ab plane and 5.08 along c, with a root mean square of 5.81. On their own k-mesh, these sums have 0.51 states per eV and atom at the Fermi level.", "The resistivity times λ is 9.40 × 10⁻¹⁶ Ω m² in the ab plane and 13.3 along c, with a harmonic mean of 10.4."]}, "run_times": {"this_property": ["r²SCAN single point with band energies, 2 runs (8 atoms, 288 k-points): 15 s (bands at 63 k-points) and 22 s (bands at 144 k-points) on 4 vCPUs (AMD EPYC).", "r²SCAN single point with band energies, 5 runs (8 atoms, 288 k-points): from 11 s (bands at 360 k-points) to 17 s (bands at 900 k-points) on 16 vCPUs (AMD EPYC), summing to 72 s.", "BoltzTraP2, band interpolation and Boltzmann transport, 4 runs (8 atoms, 8 bands): from 9 s (360 irreducible k-points) to 18 s (900 irreducible k-points) on 4 vCPUs (AMD EPYC), summing to 50 s.", "Together these used 25 vCPU-minutes."]}}